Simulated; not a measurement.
{"formula": "Ni12Pt3Al", "space_group": "P4/mmm", "property": "magnetic ground state among collinear orders", "method": {"name": "r²SCAN", "program": "dft", "known_error": "On metals of V to Ni other than oxides and halides in our tests, it told rightly whether a magnet has a net moment or is an antiferromagnet in 82 of 96, made strong magnets' net moments 14% too large on average, and gave moments to 13 of 22 that have no magnetic order. Its competing phases and elements may have used any of our builds. Put on one zero, their energies agreed within 0.13 meV per atom in nine of ten, but about one magnetic run in fifty ended in another state."}, "notes": ["The moments are spins alone, and a site's is that within a sphere whose radius is about 0.4 of its atom's shortest bond.", "A label such as Ni1 counts that element's sites, in the structure's order.", "The values with spin–orbit coupling rest on a further run, with no atom moved and the spins started along c. All the others leave it out.", "Moments that are too large can reverse the polarisation's sign, as they do in iron.", "In our tests r²SCAN made most magnetic metals' net moments too large, a few by over half. A weak moment can be several times too large, and even a large one may not be real."], "caution": "Some of these results are doubtful; see the notes after them.", "structure": {"cell": {"a": 3.606, "c": 14.347}, "sites": [["Ni", "1a", 0, 0, 0], ["Ni", "1b", 0, 0, 0.5], ["Ni", "2g", 0, 0, 0.2547], ["Ni", "4i", 0, 0.5, 0.1272], ["Ni", "4i", 0, 0.5, 0.3804], ["Pt", "1c", 0.5, 0.5, 0], ["Pt", "2h", 0.5, 0.5, 0.2527], ["Al", "1d", 0.5, 0.5, 0.5]], "relaxed_in": "r²SCAN", "starting_structure": "a calculated one from the Materials Project"}, "values": {"magnetic_order": "ferromagnetic", "kind_of_order_is_decided_in_this_method": true, "net_moment_μB_per_formula_unit": 9.08, "magnetisation_T": 0.57, "site_moments_μB": {"Ni1": 0.92, "Ni2": 0.52, "Ni3": 0.79, "Ni4": 0.9, "Ni5": 0.57, "Pt1": 0.33, "Pt2": 0.34, "Al": -0.04}, "spin_polarisation_at_fermi_level_percent": -68, "with_spin_orbit": {"sizes_of_spin_moments_μB": {"Ni": {"from": 0.54, "to": 0.93}, "Pt": 0.34}, "net_spin_moment_μB_per_formula_unit": 9.33}, "without_it_on_the_same_k_points": {"sizes_of_spin_moments_μB": {"Ni": {"from": 0.56, "to": 0.94}, "Pt": 0.35}, "net_spin_moment_μB_per_formula_unit": 9.51}, "list_of_orders": [{"order": "parallel spins", "energy_meV_per_magnetic_atom": 0}, {"order": "spins opposed in all of the Ni5–Ni5 pairs at 3.42 Å (0.5 to 0.9 μB on only 11/12 of the Ni)", "energy_meV_per_magnetic_atom": 6.6}, {"order": "no moments", "energy_meV_per_magnetic_atom": 83}]}, "ground_state": {"method": "r²SCAN", "program": "dft", "energy_above_hull_meV_per_atom": 39}, "notes_on_the_results": {"notes": ["By their coarse meshes of k-points, the list's energies can be several meV off.", "The polarisation is averaged over about 0.1 eV, and is negative since it favours the minority spin.", "This is the lowest state found from 14 collinear starts. The list's distances and energies, per Ni, are from rougher runs with fewer k-points, on the structure relaxed from parallel spins. With the two compared states relaxed and with the full k-points, the best other state lies 6.8 meV per Ni higher."]}}